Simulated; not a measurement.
{"formula": "CaCu2Al10", "space_group": "Fmmm", "property": "optical response and colour of a metal", "method": {"name": "r²SCAN", "program": "dft", "known_error": "In our tests on 21 metals, its reflectance near 633 nm missed the measured one by 4 percentage points in the median, but by 19 to 28 in copper, TiN and AuAl₂, and in an earlier test by 38 in VN."}, "notes": ["The spectrum is that of independent particles, without local fields or spin–orbit coupling. The free electrons' damping isn't calculated, but taken as 0.1 eV. The transitions between bands are smeared by 0.1 eV, and their lifetimes, which would smooth peaks and dips, are left out.", "A reflectance is a flat surface's at normal incidence, and the colour is that of its mirror reflection in daylight. They and ε are means over polarisations. The film is free-standing and has that mean ε, and the sunlight is AM1.5G. The sphere is far smaller than the wavelength, and a value for a range is a mean over photon energy.", "The lowest plasmon is taken as the first energy at which ε₁ rises through zero with an ε₂ under 2, or under 5 if that zero is sharp. The strongest peak of energy loss can lie far higher. Over 8 eV ε₁ often grazes zero, so the plasmon can be many eV wide, and another zero could have counted. Its energy hasn't been tested against measurement."], "structure": {"cell": {"a": 5.128, "b": 12.428, "c": 13.484}, "sites": [["Ca", "4a", 0, 0, 0], ["Cu", "8d", 0.25, 0, 0.25], ["Al", "8e", 0.25, 0.25, 0], ["Al", "16m", 0, 0.1086, 0.3806], ["Al", "16m", 0, 0.1722, 0.18]], "relaxed_in": "r²SCAN", "starting_structure": "a calculated one from the Alexandria database"}, "values": {"unscreened_plasma_energy_of_free_electrons_eV": 6.49, "least_unscreened_plasma_energy_over_polarisations_eV": 4.87, "polarisation_of_plasmon_and_onset": "along c", "lowest_plasmon_eV": 14.99, "interband_onset_eV": null, "reflectance_percent": {"450 nm": 78, "550 nm": 77, "633 nm": 77, "650 nm": 78}, "permittivity_at_633_nm": {"ε1": -25, "ε2": 29}, "interband_ε2": {"0.5 eV": 167, "0.75 eV": 103, "1 eV": 75, "1.25 eV": 55, "1.5 eV": 42, "2 eV": 28, "3 eV": 13, "5 eV": 3.7}, "plasmonic_quality_−ε1/ε2_at_633_nm": 0.85, "colour_CIELAB": {"L*": 90, "a*": 0, "b*": -1, "C*": 1}, "sunlight_absorbed_by_an_opaque_piece_percent": 20, "daylight_through_a_10_nm_film_percent": 12, "width_of_hyperbolic_range_eV": 0.0, "absorption_of_a_small_sphere_in_water_um2_per_um3": {"400 to 700 nm": 6.6, "700 to 1350 nm": 1.9}, "mean_interband_ε2_from_800_to_2500_nm": 81}, "ground_state": {"method": "r²SCAN", "program": "dft", "energy_above_hull_meV_per_atom": 54, "magnetic_order": "none"}, "notes_on_the_results": {"notes": ["The free electrons' plasma energy is 6.49 eV (6.1 along a, 4.9 along b and 8.1 along c). The plasmon is given for light polarised along c, where the crystal conducts best. With the transitions between bands, the lowest plasmon lies at 14.99 eV, where that polarisation's ε₁ rises through zero and ε₂, with the free electrons' part, is 0.21.", "For light polarised along c, the ε₂ of the transitions between bands is already over 1 at 0.3 eV, the lowest energy that is looked at, so no onset is given. A clear window, in which it stays under 1 just above the plasmon, is looked for only where the plasmon lies under 5 eV.", "At 633 nm, by axis, ε is −20 + 33i along a, −16 + 35i along b and −37 + 20i along c. Depending on the polarisation, it reflects 74% along a, 71% along b and 87% along c, a contrast of 15 points by the unrounded values.", "The absorption of a small sphere of it in water has no strong, clear peak between 0.5 and 5 eV, but rises to 73 μm² per μm³ by 5 eV. The sphere's plasmon needs ε₁ near −3.5 and a small ε₂."]}, "run_times": {"this_property": ["r²SCAN single point with independent-particle optics (13 atoms, 375 k-points, 112 bands, k·p interpolation between the k-points): 2.2 min on 4 vCPUs (AMD EPYC)."]}}